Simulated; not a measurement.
{"formula": "PtS2", "space_group": "Fd-3m", "property": "orbital make-up of the electronic states", "method": {"name": "r²SCAN, with Löwdin's projections of the states", "program": "our DFT code", "known_error": "In our tests on 61 crystals, our DFT code and VASP agreed within 0.05 eV on a centre and 1 point on a share nine times in ten, but another choice of orbitals often changes a share by 10 to 60% of itself, and typically moves a centre by 0.1 eV, or by 0.3 for an early metal's d and 0.7 for a metal's p."}, "notes": ["Our DFT code projects the states on free atoms' orbitals, made orthogonal by Löwdin's method, and our own script averages over energy, so counts and shares are approximate.", "A shell's centre is the mean energy of the middle 80% of its filled states, over all its element's atoms, and its marks are the means around their 10% and 90% points. Its count includes its share of the bonds, so a formally empty shell has one too.", "Energies are from the valence-band top, and states are counted down to −12 eV, or −17 for S 3p. A shell may have gaps between its marks, so its centre is a mean and needn't be a level. Weight in a distant band can pull a mark far out, and the centre too.", "The shares of the highest filled and the lowest empty state are means over any states that are degenerate with them. Those within 0.3 eV can differ, since a flatter band nearby can outweigh that state.", "The rest of the states lies in shells that aren't named, such as most elements' outer s, or in no orbital, as between the atoms. Most metals' empty p shells aren't projected on, so their neighbours' counts and shares take in part of that weight.", "These states are calculated without spin–orbit coupling, which would split Pt 5d.", "The remaining notes are on the crystal's structure and ground state.", "The gap in r²SCAN is typically 20 to 30% too narrow, by our tests."], "structure": {"origin_choice": 2, "cell": {"a": 10}, "sites": [["Pt", "16c", 0, 0, 0], ["S", "32e", 0.2385, 0.2385, 0.2385]], "relaxed_in": "r²SCAN", "starting_structure": "a calculated one from the Alexandria database"}, "values": {"filled_shells": {"Pt 5d": {"electrons_per_atom": 8.2, "centre_eV": -3.68, "lower_mark_eV": -5.8, "upper_mark_eV": -1.2}, "S 3p": {"electrons_per_atom": 4.4, "centre_eV": -2.98, "lower_mark_eV": -5.9, "upper_mark_eV": -0.4}}, "shares_within_0.3_eV_of_the_valence_band_top_percent": {"S 3p": 83, "Pt 5d": 15, "the rest": 2}, "shares_within_0.3_eV_of_the_conduction_band_bottom_percent": {"S 3p": 55, "Pt 5d": 35, "the rest": 10}, "shares_of_the_highest_filled_state_percent": {"S 3p": 81, "Pt 5d": 17, "the rest": 2}, "shares_of_the_lowest_empty_state_percent": {"S 3p": 48, "Pt 5d": 40, "the rest": 12}}, "ground_state": {"method": "r²SCAN", "program": "our DFT code", "energy_above_hull_meV_per_atom": 0, "magnetic_order": "none"}, "run_times": {"this_property": ["Our DFT code, r²SCAN single point with density of states (12 atoms, 5×5×5 k-mesh, 10×10×10 k-mesh for the density of states): 7 s on 16 vCPUs (AMD EPYC)."]}}